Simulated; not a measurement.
{"formula": "Cs3Sb2(NO3)3F6", "space_group": "C2/c", "property": "electric field gradients and quadrupole couplings", "method": {"name": "r²SCAN", "program": "dft", "known_error": "In our tests on 74 crystals, 83 quadrupole couplings of various elements lay typically 10% from the measured ones, and within 25% four times in five, though small ones can be far off."}, "notes": ["The gradients are for atoms at rest. Vzz is the tensor's principal value of largest size. A coupling is the size of eQVzz/h, for the isotope's tabulated quadrupole moment Q (Stone, IAEA, INDC(NDS)-0833, 2021). A site's number counts its element's sites in the structure's order.", "Spin–orbit coupling is left out, which can move the gradients at and beside Sb. In our tests it moved some heavy elements' by next to nothing, and Bi's in Bi₂Se₃ by over half.", "The remaining notes are on the crystal's structure and ground state.", "The gap in r²SCAN is typically 20 to 30% too narrow, by our tests."], "caution": "Some of these results are doubtful; see the notes after them.", "structure": {"cell": {"a": 22.103, "b": 7.617, "c": 9.897, "beta": 90.56}, "sites": [["Cs", "4a", 0, 0, 0], ["Cs", "8f", 0.1868, 0.1312, 0.3442], ["Sb", "8f", 0.1145, 0.3529, 0.7201], ["N", "4e", 0, 0.3868, 0.25], ["N", "8f", 0.1872, 0.3676, 0.9941], ["O", "4e", 0, 0.5556, 0.25], ["O", "8f", 0.0439, 0.3082, 0.2016], ["O", "8f", 0.1525, 0.2444, 0.9575], ["O", "8f", 0.1928, 0.4031, 0.1173], ["O", "8f", 0.2149, 0.4545, 0.9079], ["F", "8f", 0.073, 0.1281, 0.7496], ["F", "8f", 0.0892, 0.3351, 0.5296], ["F", "8f", 0.1833, 0.2078, 0.6625]], "relaxed_in": "r²SCAN", "starting_structure": "a measured one from the Crystallography Open Database"}, "values": {"sites": {"Cs1": {"Vzz_1e21_V_per_m2": -7.34, "asymmetry": 0.66, "isotope": "133Cs", "quadrupole_coupling_size_MHz": 0.609, "highest_NQR_line_MHz": 0.124}, "Cs2": {"Vzz_1e21_V_per_m2": -2.6, "asymmetry": 0.91, "isotope": "133Cs", "quadrupole_coupling_size_MHz": 0.216, "highest_NQR_line_MHz": 0.042}, "Sb": {"Vzz_1e21_V_per_m2": -34.8, "asymmetry": 0.04, "Vzz_axis": "at 51° to its shortest bond (to F)", "isotope": "121Sb", "quadrupole_coupling_size_MHz": 457, "highest_NQR_line_MHz": 137}, "N1": {"Vzz_1e21_V_per_m2": 0.65, "asymmetry": 0.24, "isotope": "14N", "quadrupole_coupling_size_MHz": 0.321, "highest_NQR_line_MHz": 0.26}, "N2": {"Vzz_1e21_V_per_m2": -0.48, "asymmetry": 0.73, "isotope": "14N", "quadrupole_coupling_size_MHz": 0.236, "highest_NQR_line_MHz": 0.22}, "O1": {"Vzz_1e21_V_per_m2": 21.6, "asymmetry": 0.52, "isotope": "17O", "quadrupole_coupling_size_MHz": 13.4, "highest_NQR_line_MHz": 3.83}, "O2": {"Vzz_1e21_V_per_m2": 20.9, "asymmetry": 0.94, "isotope": "17O", "quadrupole_coupling_size_MHz": 12.9, "highest_NQR_line_MHz": 3.46}, "O3": {"Vzz_1e21_V_per_m2": 21.3, "asymmetry": 0.78, "isotope": "17O", "quadrupole_coupling_size_MHz": 13.2, "highest_NQR_line_MHz": 3.62}, "O4": {"Vzz_1e21_V_per_m2": 21.6, "asymmetry": 0.91, "isotope": "17O", "quadrupole_coupling_size_MHz": 13.4, "highest_NQR_line_MHz": 3.58}, "O5": {"Vzz_1e21_V_per_m2": 21.0, "asymmetry": 0.96, "isotope": "17O", "quadrupole_coupling_size_MHz": 13.0, "highest_NQR_line_MHz": 3.46}, "F1": {"Vzz_1e21_V_per_m2": 11.3, "asymmetry": 0.06}, "F2": {"Vzz_1e21_V_per_m2": 11.3, "asymmetry": 0.14}, "F3": {"Vzz_1e21_V_per_m2": 11.0, "asymmetry": 0.07}}}, "ground_state": {"method": "r²SCAN", "program": "dft", "energy_above_hull_meV_per_atom": 87, "magnetic_order": "none"}, "notes_on_the_results": {"notes": ["Among the atoms of Sb, Vzz lies along 2 different directions.", "By Löwdin's projections, Sb's p orbital along the axis of Vzz holds 0.67 electrons, and the two across it 0.44 each on average. These counts move charge from anions to cations, so they compare only between sites with like neighbours, and to about 0.03 electron. In our tests such counts followed large changes of a gradient, but not always those of about 10%.", "Where the asymmetry is near 1, Vzz's sign and axis say little."]}, "run_times": {"this_property": ["r²SCAN single point with electric field gradients (46 atoms, 50 k-points): 26 s on 16 vCPUs (AMD EPYC).", "r²SCAN single point (46 atoms, 50 k-points): 49 s on 16 vCPUs (AMD EPYC).", "Together these used 20 vCPU-minutes."]}}